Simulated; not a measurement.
{"formula": "Rb2KTl3Cl6", "space_group": "C2/m", "property": "relaxed structure and formation energy", "method": {"name": "r²SCAN+rVV10", "program": "our DFT code"}, "notes": ["A learned potential took the relaxation's first steps, and DFT finished it. No distortion of lower symmetry was looked for, except any that an order of spins or orbitals brings, so the crystal may be unstable against one.", "The values with spin–orbit coupling rest on a further run, with no atom moved. All the others leave it out. In our tests on six compounds, our DFT code and VASP differed by 0.01 eV per atom on average in the coupling's effect on the formation energy.", "The hull is built from a list of measured and predicted phases of these elements, in the same method. Most of those were relaxed by a learned potential and then loosely by DFT, which in a few left the potential's cell as it was.", "Without spin–orbit coupling, which lowers free atoms of Tl, Pb, Bi and Po, the cohesive energy is too high.", "A label such as Tl1 counts that element's sites, in the structure's order.", "The formation energy is relative to bcc Rb, bcc K, hcp Tl and Cl₂ molecules.", "Our list of phases has no other structure of this formula, so none was compared.", "Without spin–orbit coupling, the gap in r²SCAN+rVV10 of a halide of Tl or Pb is typically about 10% too narrow.", "With spin–orbit coupling a gap in r²SCAN+rVV10 is usually too narrow, so it needn't be nearer the real one than the gap without."], "structure": {"cell": {"a": 19.738, "b": 4.522, "c": 9.077, "beta": 103.21}, "sites": [["Rb", "4i", 0.3343, 0, 0.6703], ["K", "2a", 0, 0, 0], ["Tl", "2c", 0, 0, 0.5], ["Tl", "4i", 0.3329, 0, 0.166], ["Cl", "4i", 0.1613, 0, 0.0751], ["Cl", "4i", 0.1654, 0, 0.583], ["Cl", "4i", 0.497, 0, 0.2415]], "relaxed_in": "r²SCAN+rVV10", "before_relaxation": {"source": "a calculated one from the Alexandria database", "space_group": "C2/m", "cell": {"a": 20.168, "b": 4.637, "c": 9.258, "beta": 102.97}, "sites": [["Rb", "4i", 0.3343, 0, 0.6706], ["K", "2a", 0, 0, 0], ["Tl", "2c", 0, 0, 0.5], ["Tl", "4i", 0.3349, 0, 0.167], ["Cl", "4i", 0.1627, 0, 0.0744], ["Cl", "4i", 0.1657, 0, 0.5841], ["Cl", "4i", 0.4974, 0, 0.241]]}}, "values": {"formation_energy_eV_per_atom": -1.724, "energy_above_hull_meV_per_atom": 25, "cohesive_energy_eV_per_atom": 3.18, "band_gap_eV": 3.98, "gap_is_direct": true, "least_direct_gap_eV": 3.98, "density_g_per_cm3": 4.36, "volume_Å3_per_atom": 32.86, "magnetic_order": "none", "formation_energy_with_spin_orbit_eV_per_atom": -1.679, "band_gap_with_spin_orbit_eV": 3.79, "least_direct_gap_with_spin_orbit_eV": 3.79, "dimensions_of_bonding": 3, "is_polar": false, "nearest_neighbours_Å": {"K–Cl": 3.1, "Tl–Cl": 3.15, "Rb–Cl": 3.22}, "neighbours": {"Rb": "6 Cl at 3.22 to 3.25 Å [RbCl₆ octahedron]", "K": "6 Cl (2 at 3.10 and 4 at 3.16 Å) [KCl₆ octahedron]", "Tl1": "6 Cl (2 at 3.18 and 4 at 3.25 Å) [TlCl₆ octahedron]", "Tl2": "6 Cl at 3.15 to 3.30 Å [TlCl₆ octahedron]", "Cl1": "1 K at 3.10 Å, 3 Tl (2 at 3.17 and 1 at 3.30 Å) and 2 Rb at 3.22 Å", "Cl2": "3 Tl (1 at 3.18 and 2 at 3.20 Å) and 3 Rb (2 at 3.23 and 1 at 3.25 Å)", "Cl3": "3 Tl (1 at 3.15 and 2 at 3.25 Å), 2 K at 3.16 Å and 1 Rb at 3.24 Å"}, "lowest_mixture_of_other_formulas": [{"formula": "TlCl", "space_group": "Pm-3m", "share_of_atoms": 0.5, "formation_energy_eV_per_atom": -1.214, "structure_is_from": "the Materials Project"}, {"formula": "RbCl", "space_group": "Pm-3m", "share_of_atoms": 0.333, "formation_energy_eV_per_atom": -2.282, "structure_is_from": "the Materials Project"}, {"formula": "KCl", "space_group": "Fm-3m", "share_of_atoms": 0.167, "formation_energy_eV_per_atom": -2.288, "structure_is_from": "the Materials Project"}], "energy_above_that_mixture_meV_per_atom": 25}, "notes_on_the_results": {"notes": ["Through its 6 Cl, each Tl shares edges with 6 Tl. That count leaves out Rb and K.", "The RbCl in the mixture lies 5 meV per atom below its usual form, which is in space group Fm-3m (COD 9009736).", "No moments survive from a start with parallel spins.", "The band gap is direct, at the zone-boundary point k = (1, 0, −0.5). The valence bands are as high at the zone-boundary point k = (0.5, 0.5, −0.5), to within 0.01 eV. Here k is in the reciprocal axes of the conventional cell."], "on_the_method": {"known_error": "On compounds with a large volume per atom in our tests, it missed measured formation enthalpies by 0.06 eV per atom and volumes by 1.7% on average. Its competing phases and elements may have used any of our builds. Put on one zero, their energies agreed within 0.13 meV per atom in nine of ten, but about one magnetic run in fifty ended in another state."}}, "run_times": {"relaxation_and_ground_state": ["The learned potential PET-MAD, first guess at the structure, which DFT may not use (12 atoms): 14 s on 4 vCPUs (AMD EPYC).", "Our DFT code, r²SCAN+rVV10 single point, 2 runs (12 atoms, 25 k-points): 23 s and 30 s (spin-polarised) on 4 vCPUs (Intel Xeon).", "Our DFT code, r²SCAN+rVV10 relaxation, 2 runs (12 atoms): 9 s (25 k-points, 6 steps) and 10 s (108 k-points, 2 steps) on 16 vCPUs (Intel Xeon).", "Our DFT code, r²SCAN+rVV10 single point with band energies, 3 runs (12 atoms, 24 k-points): from 8 s (bands at 30 k-points) to 14 s (bands at 42 k-points) on 16 vCPUs, summing to 35 s.", "Our DFT code, r²SCAN+rVV10+SOC single point with band energies, 2 runs (12 atoms, 25 k-points): 23 s (bands at 9 k-points) and 24 s (with a search for the band edges over many further k-points) on 16 vCPUs (Intel Xeon).", "Together these used 31 vCPU-minutes."]}}